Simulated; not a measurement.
{"material": "amorphous SiO₂/largely crystalline HfO₂ with an oxide layer of 50% Be and 50% Ti", "family": "dipole layers between amorphous silica and largely crystalline hafnia", "design": {"dopant": "Ti", "codopant": "Be", "share": 50}, "added_cations_1e14_per_cm2": {"Be": 3.63, "Ti": 3.63}, "method": "Learned potentials made this structure. NEP89 quenched the two films, and PET-MAD relaxed them, and then, with every mass set to 25 u, melted the middle of the stack at 5000 K, held it at 3200 K for 4.5 ps, cooled it to 1400 K in 9 ps and then to 100 K, and relaxed it. r²SCAN at 500 eV (PAW, Γ point, dipole correction) then relaxed it for up to 12 steps, towards 0.12 eV/Å. Atoms tagged 0 stayed where the potentials put them, and those tagged 2 moved as one body. The undoped stacks' and crystalline oxides' values were calculated beforehand in the DFT code, with the same PAW files. A threshold shift is the vacuum step of a blank, which is the same stack with a layer of HfO₂, less this stack's.", "check_against_measurements": "This method missed its check: for six elements, differences between mean shifts were 0.32 V off, where 0.25 was allowed and predicting no change gives 0.44. That supports a large change's direction, and not its size. The other quantities are unchecked. No measured shift was compared for Be. Measured with Ti alone, in other stacks: about +0.25 V for 1 nm of its oxide (Maeng et al., Applied Physics Letters 96, 082905, 2010).", "limits": "There is no silicon channel, gate metal or fixed charge, and the layer was put at the interface by hand. The potentials have no explicit long-range electrostatics. PET-MAD's energies favour large dipoles more than r²SCAN's do, so it probably exaggerates differences between layers. The slab's free faces can set its gap. The melt's height is fixed by an assumed volume for each oxide, which the added thickness mostly repeats.", "note": "This is one small glass. Its step scatters from glass to glass by 0.6 to 1.2 V, depending on the layer, so only the mean of many is a prediction. A state's shares are as the DFT code divides it among the atoms, and another division would give other shares.", "zero_of_the_shifts": "The blank only adds HfO₂ to HfO₂, which should shift nothing, yet its vacuum step lies 0.26 ± 0.05 V from that of the stack with no layer, for an unknown cause. So the zero of these shifts is unsure by about that much, and those from the blank were mostly more negative than the measured ones.", "threshold_shift_of_all_cells_V": {"mean": 0.081, "standard_error": 0.068, "cells": 128, "mean_from_the_stack_with_no_layer": 0.345}, "r2SCAN": {"vacuum_step_hafnia_less_silica_eV": -1.556, "slab_gap_eV": 3.471, "highest_filled_state_shares": {"Si": 0.0, "O": 0.95, "Hf": 0.05, "Be": 0.0, "Ti": 0.0}, "lowest_empty_state_shares": {"Si": 0.0, "O": 0.19, "Hf": 0.01, "Be": 0.01, "Ti": 0.79}, "threshold_shift_V": -0.138, "largest_force_left_eV_per_angstrom": 0.114, "dopants": {"Be": {"effective_coordination_number": 2.91, "oxygen_bond_angstrom": 1.537, "share_of_its_oxygens_on_Si": 0.3, "share_of_its_oxygens_on_Hf": 0.6}, "Ti": {"effective_coordination_number": 4.43, "oxygen_bond_angstrom": 1.868, "share_of_its_oxygens_on_Si": 0.25, "share_of_its_oxygens_on_Hf": 0.56}}, "Si_O_Si_bridges": 44, "oxygens_on_one_Si": 8, "O_O_bonds": 0}, "structure_from_the_learned_potentials": {"cell_angstrom": [10.5, 10.5, 28.0], "elements": "Si O O O O O Si O O O O O Si Si O Si O O O Si O O O Si O Si Si Si O O Si Si O Si Si Si O O O Si Si O Si O O Si O O O O O Si O Si O O O O Si O Si O Si O O O O O O O O O O O O O O O Hf Hf O O O O O Hf Hf Hf Hf O O O O O O O Hf O Hf Hf O Hf O Hf Hf O O O O O Hf O O O O O O Hf O O O Hf O O Hf Hf O Hf O O Hf O Hf Hf O Hf O O O O O O Hf Hf Be Be O O O O O O O Ti Ti O O Ti Ti O Be Be O O", "tags": "11011111001111111000010010000111011000100000100000101010101000101110011111122212122121211121221121222221222111211212211212111112221221221112221111111111111111111111", "positions_angstrom": [[10.021, 2.153, 11.58], [1.602, 5.546, 10.5], [5.498, 1.942, 7.652], [8.597, 1.615, 12.158], [9.861, 3.758, 11.518], [5.563, 8.692, 11.84], [2.362, 6.5, 9.356], [1.802, 4.254, 12.87], [8.62, 5.064, 6.552], [3.021, 6.167, 7.858], [6.367, 6.961, 17.501], [7.931, 5.438, 11.799], [6.668, 8.918, 10.693], [9.218, 4.828, 12.512], [4.866, 5.711, 12.424], [1.943, 8.352, 13.542], [6.093, 6.035, 10.103], [2.45, 4.68, 5.649], [6.457, 4.384, 7.881], [3.416, 8.642, 6.113], [3.221, 0.674, 7.292], [8.37, 5.864, 9.067], [1.993, 8.897, 6.909], [6.089, 3.212, 6.83], [2.225, 6.88, 12.868], [8.752, 9.887, 7.174], [2.376, 6.126, 6.343], [6.188, 8.374, 7.664], [5.011, 3.895, 5.826], [3.95, 1.631, 9.781], [4.728, 5.652, 10.858], [4.472, 2.576, 11.02], [9.232, 0.253, 5.875], [7.629, 6.276, 10.447], [1.496, 5.645, 12.121], [0.744, 7.982, 7.436], [3.233, 3.182, 7.645], [9.786, 8.64, 7.347], [1.179, 7.574, 8.979], [7.53, 5.58, 7.668], [8.826, 3.444, 6.453], [0.48, 1.343, 7.492], [0.002, 1.269, 5.932], [3.533, 9.895, 5.083], [3.703, 6.762, 10.216], [3.462, 3.5, 6.045], [7.404, 2.807, 5.982], [4.726, 8.61, 7.046], [8.807, 0.345, 8.493], [3.287, 2.171, 5.138], [0.361, 8.639, 13.202], [3.953, 1.818, 8.194], [0.807, 1.837, 12.504], [2.821, 0.724, 5.686], [4.357, 4.101, 10.481], [9.991, 2.781, 5.526], [9.053, 4.374, 14.023], [9.069, 2.975, 7.995], [7.09, 1.033, 11.917], [6.768, 6.92, 7.246], [9.789, 1.638, 8.552], [0.836, 6.633, 6.505], [2.119, 2.637, 13.101], [7.237, 9.408, 7.0], [5.998, 2.167, 11.45], [10.322, 1.712, 10.061], [10.365, 6.07, 12.427], [3.229, 7.18, 5.432], [1.272, 0.677, 5.172], [7.901, 7.832, 10.876], [8.872, 3.617, 17.162], [6.063, 8.667, 9.227], [1.529, 7.092, 17.457], [9.017, 5.508, 19.25], [8.83, 1.989, 19.266], [10.006, 5.388, 22.868], [1.949, 5.394, 22.907], [7.518, 3.646, 21.099], [1.914, 1.751, 16.535], [0.801, 0.139, 22.488], [8.853, 8.728, 19.289], [10.044, 3.638, 20.911], [1.951, 8.888, 22.907], [10.312, 2.065, 15.437], [4.751, 5.4, 22.849], [10.221, 0.234, 18.702], [3.382, 8.893, 21.373], [10.059, 3.769, 18.853], [2.383, 5.235, 17.286], [8.684, 0.123, 17.477], [4.753, 1.899, 22.851], [3.077, 3.294, 17.335], [10.043, 7.14, 20.911], [4.792, 7.145, 20.891], [0.701, 2.003, 18.228], [6.104, 3.559, 17.424], [8.634, 5.396, 21.395], [3.898, 5.44, 18.986], [8.634, 1.896, 21.395], [0.802, 7.141, 22.49], [7.52, 7.148, 21.1], [6.042, 0.148, 22.483], [4.751, 8.897, 22.847], [2.282, 8.997, 17.334], [0.803, 3.64, 22.49], [2.263, 0.14, 21.089], [4.791, 3.643, 20.894], [8.993, 7.472, 14.248], [4.006, 5.69, 16.109], [6.092, 9.009, 19.1], [6.044, 3.647, 22.482], [7.053, 8.698, 15.6], [4.152, 8.127, 17.001], [7.191, 5.398, 22.912], [3.248, 0.359, 17.214], [2.266, 3.643, 21.092], [10.007, 8.896, 22.867], [7.551, 8.882, 17.693], [6.501, 6.36, 14.576], [1.953, 1.889, 22.907], [0.858, 4.48, 16.142], [6.044, 7.148, 22.48], [6.238, 0.182, 17.133], [3.508, 8.936, 19.224], [4.884, 7.392, 18.812], [10.138, 8.897, 15.34], [2.357, 2.227, 14.632], [3.383, 1.892, 21.375], [7.194, 1.899, 22.917], [7.516, 0.149, 21.101], [4.669, 3.403, 18.721], [7.191, 8.899, 22.913], [3.382, 5.395, 21.375], [4.785, 0.198, 18.73], [2.263, 7.143, 21.088], [8.634, 8.898, 21.394], [0.874, 9.047, 18.89], [7.591, 1.718, 15.53], [3.568, 1.789, 19.343], [4.79, 0.146, 20.894], [10.011, 1.89, 22.864], [10.042, 0.136, 20.908], [10.333, 7.159, 18.756], [7.387, 2.037, 17.633], [5.395, 6.573, 13.481], [7.575, 7.436, 14.761], [0.754, 10.304, 16.661], [4.899, 10.364, 14.905], [2.925, 9.48, 12.943], [9.398, 7.868, 16.979], [6.533, 0.262, 13.226], [3.461, 2.295, 12.248], [1.025, 5.123, 18.854], [6.683, 0.06, 15.184], [4.705, 9.408, 13.362], [4.608, 7.78, 14.193], [7.231, 10.424, 10.753], [5.219, 6.941, 15.922], [9.816, 3.777, 15.604], [8.97, 10.296, 14.695], [9.891, 7.473, 13.046], [9.042, 1.205, 15.197], [1.773, 8.453, 15.179], [6.033, 1.758, 19.122]]}, "structure_after_r2SCAN": {"cell_angstrom": [10.5, 10.5, 28.0], "elements": "Si O O O O O Si O O O O O Si Si O Si O O O Si O O O Si O Si Si Si O O Si Si O Si Si Si O O O Si Si O Si O O Si O O O O O Si O Si O O O O Si O Si O Si O O O O O O O O O O O O O O O Hf Hf O O O O O Hf Hf Hf Hf O O O O O O O Hf O Hf Hf O Hf O Hf Hf O O O O O Hf O O O O O O Hf O O O Hf O O Hf Hf O Hf O O Hf O Hf Hf O Hf O O O O O O Hf Hf Be Be O O O O O O O Ti Ti O O Ti Ti O Be Be O O", "tags": "11011111001111111000010010000111011000100000100000101010101000101110011111122212122121211121221121222221222111211212211212111112221221221112221111111111111111111111", "positions_angstrom": [[9.991, 2.292, 11.537], [1.603, 5.608, 10.5], [5.498, 1.942, 7.652], [8.549, 1.786, 12.1], [9.843, 3.901, 11.414], [5.557, 8.807, 11.812], [2.359, 6.544, 9.345], [1.756, 4.424, 12.9], [8.62, 5.064, 6.552], [3.021, 6.167, 7.858], [6.182, 7.221, 17.437], [7.878, 5.558, 11.743], [6.654, 9.033, 10.657], [9.178, 4.951, 12.417], [4.849, 5.849, 12.383], [1.832, 8.555, 13.442], [6.067, 6.125, 10.036], [2.45, 4.68, 5.649], [6.457, 4.384, 7.881], [3.416, 8.642, 6.113], [3.221, 0.674, 7.292], [8.372, 5.914, 9.049], [1.993, 8.897, 6.909], [6.089, 3.212, 6.83], [2.146, 7.065, 12.819], [8.752, 9.887, 7.174], [2.376, 6.126, 6.343], [6.188, 8.374, 7.664], [5.011, 3.895, 5.826], [3.924, 1.691, 9.789], [4.71, 5.761, 10.819], [4.426, 2.697, 10.99], [9.232, 0.253, 5.875], [7.597, 6.383, 10.389], [1.452, 5.79, 12.109], [0.744, 7.982, 7.436], [3.233, 3.182, 7.645], [9.786, 8.64, 7.347], [1.172, 7.602, 8.975], [7.53, 5.58, 7.668], [8.826, 3.444, 6.453], [0.48, 1.343, 7.492], [0.002, 1.269, 5.932], [3.533, 9.895, 5.083], [3.686, 6.878, 10.19], [3.462, 3.5, 6.045], [7.404, 2.807, 5.982], [4.726, 8.61, 7.046], [8.807, 0.345, 8.493], [3.287, 2.171, 5.138], [0.246, 8.801, 13.086], [3.953, 1.818, 8.194], [0.762, 2.01, 12.489], [2.821, 0.724, 5.686], [4.321, 4.215, 10.44], [9.991, 2.781, 5.526], [8.938, 4.483, 13.909], [9.069, 2.975, 7.995], [7.056, 1.179, 11.849], [6.768, 6.92, 7.246], [9.789, 1.638, 8.552], [0.836, 6.633, 6.505], [2.072, 2.81, 13.079], [7.237, 9.408, 7.0], [5.959, 2.299, 11.39], [10.316, 1.763, 10.056], [10.309, 6.201, 12.394], [3.229, 7.18, 5.432], [1.272, 0.677, 5.172], [7.883, 7.94, 10.805], [8.678, 3.885, 17.07], [6.035, 8.743, 9.208], [1.302, 7.378, 17.344], [8.794, 5.796, 19.155], [8.601, 2.291, 19.173], [9.766, 5.692, 22.778], [1.709, 5.697, 22.817], [7.278, 3.949, 21.009], [1.739, 1.995, 16.489], [0.561, 0.442, 22.398], [8.647, 9.028, 19.2], [9.804, 3.941, 20.821], [1.711, 9.191, 22.817], [10.2, 2.274, 15.419], [4.511, 5.703, 22.759], [10.018, 0.505, 18.63], [3.142, 9.196, 21.283], [9.838, 4.059, 18.771], [2.175, 5.522, 17.184], [8.5, 0.411, 17.395], [4.513, 2.203, 22.761], [2.857, 3.586, 17.259], [9.803, 7.443, 20.821], [4.552, 7.448, 20.801], [0.489, 2.28, 18.158], [5.88, 3.83, 17.31], [8.394, 5.699, 21.305], [3.676, 5.735, 18.884], [8.394, 2.199, 21.305], [0.562, 7.444, 22.4], [7.28, 7.451, 21.01], [5.802, 0.451, 22.393], [4.511, 9.201, 22.757], [2.117, 9.254, 17.298], [0.563, 3.943, 22.4], [2.023, 0.443, 20.999], [4.551, 3.946, 20.804], [8.883, 7.653, 14.194], [3.819, 5.923, 16.004], [5.896, 9.3, 19.012], [5.804, 3.95, 22.392], [6.923, 8.942, 15.516], [3.972, 8.354, 16.919], [6.951, 5.701, 22.822], [3.087, 0.612, 17.143], [2.026, 3.946, 21.002], [9.767, 9.2, 22.777], [7.362, 9.171, 17.61], [6.39, 6.591, 14.547], [1.713, 2.193, 22.817], [0.665, 4.772, 16.021], [5.804, 7.451, 22.39], [6.053, 0.452, 17.036], [3.312, 9.22, 19.129], [4.704, 7.679, 18.731], [10.033, 9.101, 15.254], [2.287, 2.402, 14.609], [3.143, 2.196, 21.285], [6.954, 2.202, 22.827], [7.276, 0.453, 21.011], [4.452, 3.697, 18.625], [6.951, 9.202, 22.823], [3.142, 5.698, 21.285], [4.603, 0.493, 18.649], [2.023, 7.446, 20.998], [8.394, 9.202, 21.304], [0.679, 9.316, 18.846], [7.476, 1.951, 15.433], [3.36, 2.083, 19.246], [4.55, 0.449, 20.804], [9.771, 2.193, 22.774], [9.802, 0.44, 20.818], [10.131, 7.444, 18.67], [7.183, 2.335, 17.525], [5.314, 6.766, 13.426], [7.468, 7.656, 14.728], [0.588, 10.531, 16.613], [4.767, 10.577, 14.774], [2.827, 9.658, 12.808], [9.206, 8.143, 16.905], [6.483, 0.423, 13.157], [3.411, 2.458, 12.226], [0.812, 5.408, 18.75], [6.55, 0.299, 15.097], [4.603, 9.584, 13.255], [4.485, 7.97, 14.108], [7.216, 10.54, 10.715], [5.055, 7.151, 15.856], [9.656, 3.981, 15.525], [8.881, 10.509, 14.642], [9.8, 7.609, 13.002], [8.929, 1.41, 15.164], [1.66, 8.721, 15.072], [5.835, 2.052, 19.024]]}, "run_times": ["melt and quench of 2 cells with the learned potential PET-MAD, 64 runs (164 atoms): 2,217 to 6,527 s each on 4 vCPUs (AMD EPYC, Intel Xeon).", "r²SCAN relaxation, 128 runs (164 atoms): 104 to 839 s each on 16 vCPUs (AMD EPYC, Intel Xeon).", "HSE06 single point, 4 runs (164 atoms): 380 to 562 s each on 16 vCPUs (AMD EPYC)."]}